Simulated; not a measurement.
{"formula": "Na3GaCr3O8", "space_group": "R-3m", "property": "relaxed structure and formation energy", "method": {"name": "r²SCAN+U (U = 1 eV on Cr)", "program": "dft", "known_error": "On oxides and halides with a U in our tests, it missed measured formation enthalpies by 0.03 eV per atom and volumes by 1% on average. Its competing phases and elements may have used any of our builds. Put on one zero, their energies agreed within 0.13 meV per atom in nine of ten, but about one magnetic run in fifty ended in another state."}, "notes": ["A learned potential took the relaxation's first steps, and DFT finished it. No distortion of lower symmetry was looked for, except any that an order of spins or orbitals brings, so the crystal may be unstable against one.", "The hull is built from a list of measured and predicted phases of these elements, in the same method. Most of those were relaxed by a learned potential and then loosely by DFT, which in a few left the potential's cell as it was.", "The energies of the metals with a U, and of O₂, F₂ and Cl₂, each have a shift that is fitted to measured formation enthalpies.", "The states at the Fermi level are averaged over about 0.1 eV.", "A label such as O1 counts that element's sites, in the structure's order.", "The formation energy is relative to bcc Na, α-Ga, Cr's fitted energy and O₂'s fitted energy.", "Our list of phases has no other structure of this formula, so none was compared.", "r²SCAN+U can choose the wrong magnetic order, or give one to a crystal that really has none."], "caution": "Some of these results are doubtful; see the notes after them.", "values": {"formation_energy_eV_per_atom": -2.165, "energy_above_hull_meV_per_atom": 55, "band_gap_eV": 0.0, "states_at_fermi_level_per_eV_per_atom": 0.33, "unenhanced_sommerfeld_coefficient_mJ_per_K2_per_mol_of_atoms": 0.77, "density_g_per_cm3": 4.36, "volume_Å3_per_atom": 10.73, "magnetic_order": "ferromagnetic", "kind_of_order_is_decided_in_this_method": false, "net_moment_μB_per_formula_unit": 8.0, "dimensions_of_bonding": 3, "is_polar": false, "nearest_neighbours_Å": {"Cr–O": 1.97, "Ga–O": 1.99, "Na–O": 2.36}, "neighbours": {"Na": "6 O (2 at 2.36 and 4 at 2.38 Å) [NaO₆ octahedron, angles 77 to 103°]", "Ga": "6 O at 1.99 Å [GaO₆ octahedron, angles 84 to 96°]", "Cr": "6 O (4 at 1.97 and 2 at 2.00 Å) [CrO₆ octahedron, angles 84 to 96°]", "O1": "3 Cr at 2.00 Å and 3 Na at 2.36 Å", "O2": "2 Cr at 1.97 Å, 1 Ga at 1.99 Å and 2 Na at 2.38 Å"}, "shortest_distances_of_other_pairs_Å": {"Na–Na": 2.94, "Ga–Cr": 2.94, "Cr–Cr": 2.94, "Na–Ga": 3.17, "Na–Cr": 3.17}, "lowest_mixture_of_other_formulas": [{"formula": "NaCrO2", "space_group": "R-3m", "share_of_atoms": 0.622, "formation_energy_eV_per_atom": -2.273, "structure_is_from": "the Materials Project"}, {"formula": "Ga2O3", "space_group": "C2/m", "share_of_atoms": 0.167, "formation_energy_eV_per_atom": -2.176, "structure_is_from": "the Materials Project"}, {"formula": "Na2CrO4", "space_group": "Cmcm", "share_of_atoms": 0.156, "formation_energy_eV_per_atom": -2.0, "structure_is_from": "the Materials Project"}, {"formula": "Cr2O3", "space_group": "R-3c", "share_of_atoms": 0.056, "formation_energy_eV_per_atom": -2.375, "structure_is_from": "the Materials Project"}], "energy_above_that_mixture_meV_per_atom": 55}, "structure": {"cell": {"a": 5.887, "c": 16.081}, "sites": [["Na", "9d", 0.5, 0, 0.5], ["Ga", "3a", 0, 0, 0], ["Cr", "9e", 0.5, 0, 0], ["O", "6c", 0, 0, 0.2682], ["O", "18h", 0.1656, 0.8344, 0.6036]], "relaxed_in": "r²SCAN+U (U = 1 eV on Cr)", "before_relaxation": {"source": "a calculated one from the Alexandria database", "space_group": "C2/m", "cell": {"a": 10.411, "b": 5.988, "c": 6.454, "beta": 122.31}, "sites": [["Na", "2a", 0, 0, 0], ["Na", "4e", 0.25, 0.25, 0], ["Ga", "2c", 0, 0, 0.5], ["Cr", "2d", 0, 0.5, 0.5], ["Cr", "4f", 0.25, 0.25, 0.5], ["O", "4i", 0.2222, 0, 0.6859], ["O", "4i", 0.2693, 0, 0.303], ["O", "8j", 0.0183, 0.2605, 0.3101]]}}, "notes_on_the_results": {"notes": ["The crystal's relaxation began in space group C2/m with 15 atoms in the primitive cell, and ended within 0.03 Å of the higher symmetry of space group R-3m.", "Through its 6 O, Na shares edges with 4 Na, 2 Ga and 4 Cr, and corners with 6 Cr. Through its 6 O, Ga shares edges with 6 Na and 6 Cr. Through its 6 O, Cr shares edges with 4 Na, 2 Ga and 4 Cr, and corners with 6 Na.", "The magnetic order is undecided, since the lowest states are too close to rank with confidence.", "Occupations of the d shells' natural orbitals, out of 1 for each spin, with U = 1 eV on Cr: Cr, majority 0.98 × 2, 0.80, 0.36, 0.33 and minority 0.27, 0.26, 0.10 × 3.", "The electrons with a U may settle in several states, and this is the lowest that a search found in this cell.", "Its Fermi level lies about 0.2 eV below a gap of about 2.8 eV, with 1 hole between them for every 15 atoms.", "The crystal comes out as a metal with its U, which suits insulators: a U favours moments, and an order of charges or orbitals that would open a gap can be missed."]}, "run_times": {"relaxation_and_ground_state": ["The learned potential PET-OMat, first guess at the structure, which DFT may not use (15 atoms): 13 s on 4 vCPUs (Intel Xeon).", "r²SCAN+U single point, 11 runs (15 atoms): from 12 s (36 k-points, spin-polarised, light settings) to 32 s (60 k-points, spin-polarised) on 4 vCPUs (Intel Xeon), summing to 3.5 min.", "r²SCAN+U single point, 13 runs (spin-polarised): from 12 s (15 atoms, 5×5×5 k-mesh, light settings) to 2.1 min (60 atoms, 192 k-points) on 16 vCPUs (Intel Xeon), summing to 6.9 min.", "r²SCAN+U search for the lowest filling of the orbitals, 2 runs (15 atoms, 16 k-points, spin-polarised, light settings): 14 to 69 s each on 4 vCPUs (Intel Xeon).", "r²SCAN+U relaxation, 10 runs (spin-polarised): from 50 s (15 atoms, 768 k-points, 2 steps) to 6.3 min (30 atoms, 384 k-points, 2 steps) on 16 vCPUs (Intel Xeon), summing to 27 min.", "r²SCAN+U single point with band energies, 2 runs (15 atoms, 768 k-points, spin-polarised): 44 s (bands at 69 k-points) and 69 s (bands at 400 k-points) on 16 vCPUs (Intel Xeon).", "Together these used 9.9 vCPU-hours."]}}